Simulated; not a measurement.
{"property": "core-level binding energies and their shifts (XPS)", "surface": "β-Si₃N₄(10-10) with 4.5 NH₂ and 4.5 NH per nm²", "species": "ZnEt2 (diethylzinc), adsorbed whole. Its Zn is bonded to 1 N of the surface.", "structure_from": "r²SCAN+rVV10 in our DFT code relaxed it, after a search with a learned potential. It's the lowest structure found in which the adsorbate stays whole, and its reactions, which may lead lower, weren't searched for. In that functional it lies at -1.08 eV from the clean slab and the free adsorbate.", "series": ["Core levels after adsorption of ZnEt2 on NHx-ended silicon nitride, changing its form and face"], "slab": "The slab was cut from the bulk crystal, with six planes of Si. Its lowest layers are held at the bulk's places, and their cut bonds are capped with H. Its top was annealed with the learned potential PET-MAD-S 1.6, and r²SCAN+rVV10 then chose among several forms. Here its cell has 36 Si, 54 N, 40 H, Zn and 4 C in all, on 1.32 nm², which makes 0.76 of the added species per nm².", "definition": "A binding energy is the energy that takes one electron out of that atom's core shell, with the other electrons relaxed and the nuclei held, as in the main line of an X-ray photoelectron spectrum (XPS). It counts from the clean face's vacuum level, with the substrate's own lines held where they are on the clean face, as spectra are aligned in practice. A measured spectrum counts from the sample's Fermi level, and so lies several eV lower, so it's the distances between the lines here, the substrate's included, that compare with one. A shift is this line less the other, so that a positive one is a higher binding energy. Its initial-state part is the change in the depth of the shell's Kohn–Sham level without a hole, and its final-state part is the rest, which is negative where the hole is better screened. Satellites, multiplets and vibrations are left out.", "method": "Plane-wave PAW DFT in VASP 6.6.1, in r²SCAN, HSE06 and PBEsol, all on that one structure, with a cutoff of 450 eV, real-space projectors, Gaussian smearing of 0.05 eV, the Γ point, and the Coulomb kernel cut off across the vacuum. The PAW files are Si_GW, N_GW, H, Zn and C. Each energy is the difference of two self-consistent total energies, with and without the hole (ΔSCF). The hole is spherical and has no spin, and the rest of the core is frozen. The runs have no spin. The electron leaves the slab. Our own classical correction turns the thin slab, with a hole in every cell, into a thick solid with one hole. It treats the hole as a charge in a layered dielectric (after Komsa and Pasquarello, Phys. Rev. Lett. 110, 095505, 2013), whose permittivity is the slab's own answer to a field in r²SCAN. With a hole the bands' fillings are held, with few or no empty bands, so VASP's warnings of too few bands and of their order are expected. The energy is minimised until a step gains under 3 meV, or for at most 16 steps (twice, if those still gain over 30), in PBEsol from the ground state's orbitals, and then in each other functional from the last one's. That aims at the state which grows out of the ground state, though where the hole pulls an empty level down, electrons can drift into it. Charges are Bader's, from critic2, and count the hole's own. They're only a rough guide to a shift, since a hole makes its atom's basin swell, and the border between two atoms of one element moves easily. So a species' gain of Bader electrons overstates what the hole draws from the slab, most of all where its atom is bonded to the surface. A bond here is a distance within about 0.4 Å of the sum of two covalent radii.", "scale": "The calculation gives only differences, so each functional is made to match one measured line of each element, which no shift depends on: Zn 2p3/2 at 1021.8 eV from the Fermi level in zinc (as given by the X-Ray Data Booklet), with HSE06 made to match r²SCAN on ZnMe2 gas instead; C 1s at 290.84 eV in CH4 gas (as given by Wang and Chong, 2025); N 1s at 405.52 eV in NH3 gas (as given by Jana and Herbert, 2023); Si 2p3/2 at 107.1 eV in SiH4 gas (our estimate from the 107.3 eV that Ozaki et al., 2016 give for Si 2p, which we take for the doublet's centre). ", "known_errors": "Our lab check was on OH, water and small molecules on oxides, half of them on TiO₂. r²SCAN missed 14 measured shifts between two lines of one element in one sample by 0.30 eV on average, or 11% of their mean size (HSE06 by 0.31 eV and PBEsol by 0.29 eV), and by 1.1 at most, and had the right sign in 14 of the 14 of 0.2 eV or more. It missed 4 distances between lines of unlike elements by 0.34 eV on average, or 0.16% (HSE06 by 0.26 eV and PBEsol by 0.53 eV), and by 0.5 at most. That met our own marks. It had no case like this one, with such a species on this sort of substrate, so these values' errors may be larger. The scale of Zn is set in a metallic crystal, and carries over to other materials less well. On such scales r²SCAN's binding energies of gases were off from measurements by -0.1 to +0.1 eV for Sn, -1.2 to -0.3 eV for Ti, -1.1 to -0.3 eV for Cr, +0.3 to +0.4 eV for Fe and +0.2 to +0.9 eV for Co (at most 0.3%), and no other element was tested. A distance between such a line and another element's has that error too, and shifts between like compounds should be surer. On the molecules by which we chose the PAW files, r²SCAN's shifts differed on average from those of all-electron PySCF, whose whole core relaxes, by 0.14 eV for Zn (6%; 3 molecules; 0.29 eV in the final-state part alone), 0.05 eV for C (1%; 10 molecules; 0.03 eV in the final-state part alone), 0.04 eV for N (1%; 8 molecules; 0.02 eV in the final-state part alone) and 0.18 eV for Si (7%; 6 molecules; 0.11 eV in the final-state part alone). In tests on a few insulators and semiconductors, a line moved by 0.03 eV on average and 0.16 at most with the holes twice as far apart, at the same coverage (21 holes, in PBEsol); by 0.03 eV on average and 0.10 at most with a thicker slab (9 holes, in PBEsol); by 0.01 eV on average and 0.08 at most with a finer k-mesh (15 holes, in PBEsol); by 0.03 eV on average and 0.13 at most with a cutoff of 600 eV and exact projectors (9 holes, in r²SCAN). Between our thin slabs of one compound, the distance of the substrate's own lines from each other varies by up to about 0.4 eV (0.7 in SrTiO₃). No shift of a surface species from a free molecule was checked against measurements, and such a one also has the error of the face's vacuum level. The lines are for this coverage, and include the field of the species in the other cells. In three PBEsol tests outside metals, a quarter of the coverage moved a line by 0.14 to 0.37 eV, or 14 to 27% of the species' change to the vacuum level. A line also depends on its structure: bonds 0.02 Å shorter moved one molecule's Hf 4f by 0.22 eV.", "substrate": {"about": "Its own lines are of a hole on one atom near the clean slab's middle, which is only 4 Å under its outermost atoms, moved by their initial-state shifts to the mean of that element's atoms there.", "binding_energy_eV": {"Si 2p3/2": {"r²SCAN": 105.57, "HSE06": 105.59, "PBEsol": 105.45}, "N 1s": {"r²SCAN": 401.35, "HSE06": 401.4, "PBEsol": 401.47}}, "electronic_permittivity_in_the_slab's_middle_in_r²SCAN": 3.7, "change_of_the_vacuum_level_from_the_clean_face's_in_r²SCAN_eV": 0.2}, "lines": [{"line": "Zn 2p3/2", "atom": "Zn1", "which_is": "Zn in ZnEt2, bonded to 2 C, and to N of the surface", "atoms_like_it_with_itself": 1, "bond_lengths_ang": {"C": [1.98, 1.99], "surface N": [2.16]}, "height_over_the_clean_face's_outermost_heavy_atom_ang": 0.7, "binding_energy_eV": {"r²SCAN": 1025.66, "HSE06": 1025.65, "PBEsol": 1025.59}, "shifts": [{"from": "free ZnEt2's Zn bonded to 2 C", "eV": {"r²SCAN": -2.76, "HSE06": -2.76, "PBEsol": -2.78}, "initial-state_part_in_r²SCAN_eV": -1.57, "final-state_part_in_r²SCAN_eV": -1.19}], "in_r²SCAN": {"bader_charge_without_and_with_the_hole_e": [0.85, 1.4], "species'_gain_of_bader_electrons_with_the_hole": 0.16, "correction_for_the_hole's_images_already_included_eV": 2.4}}, {"line": "C 1s", "atom": "C2", "which_is": "C in ZnEt2, bonded to 2 H, C and Zn", "atoms_like_it_with_itself": 2, "bond_lengths_ang": {"H": [1.1, 1.1], "C": [1.53], "Zn": [1.98]}, "height_over_the_clean_face's_outermost_heavy_atom_ang": 1.0, "binding_energy_eV": {"r²SCAN": 287.65, "HSE06": 287.64, "PBEsol": 287.78}, "shifts": [{"from": "free ZnEt2's C bonded to 2 H, C and Zn", "eV": {"r²SCAN": -1.8, "HSE06": -1.82, "PBEsol": -1.83}, "initial-state_part_in_r²SCAN_eV": -0.7, "final-state_part_in_r²SCAN_eV": -1.1}], "in_r²SCAN": {"bader_charge_without_and_with_the_hole_e": [-0.26, -1.11], "species'_gain_of_bader_electrons_with_the_hole": 0.12, "range_of_the_like_atoms'_initial-state_shifts_from_this_one_eV": [0.0, 0.08], "correction_for_the_hole's_images_already_included_eV": 2.44}}, {"line": "C 1s", "atom": "C3", "which_is": "C in ZnEt2, bonded to 3 H and C", "atoms_like_it_with_itself": 2, "bond_lengths_ang": {"H": [1.09, 1.09, 1.1], "C": [1.53]}, "height_over_the_clean_face's_outermost_heavy_atom_ang": 1.3, "binding_energy_eV": {"r²SCAN": 288.63, "HSE06": 288.63, "PBEsol": 288.63}, "shifts": [{"from": "free ZnEt2's C bonded to 3 H and C", "eV": {"r²SCAN": -1.74, "HSE06": -1.75, "PBEsol": -1.78}, "initial-state_part_in_r²SCAN_eV": -0.64, "final-state_part_in_r²SCAN_eV": -1.1}], "in_r²SCAN": {"bader_charge_without_and_with_the_hole_e": [0.12, -1.08], "species'_gain_of_bader_electrons_with_the_hole": 0.1, "range_of_the_like_atoms'_initial-state_shifts_from_this_one_eV": [0.0, 0.27], "correction_for_the_hole's_images_already_included_eV": 2.48}}, {"line": "N 1s", "atom": "N4", "which_is": "surface N bonded to 2 H and Si, and to Zn of the species", "atoms_like_it_with_itself": 1, "bond_lengths_ang": {"H": [1.02, 1.02], "Si": [1.76], "species Zn": [2.16]}, "hydrogen_bonds": ["donated to N, 2.01 Å from the H", "donated to N, 1.98 Å from the H"], "height_over_the_clean_face's_outermost_heavy_atom_ang": 0.0, "binding_energy_eV": {"r²SCAN": 402.39, "HSE06": 402.43, "PBEsol": 402.4}, "shifts": [{"from": "the substrate's own line", "eV": {"r²SCAN": 1.04, "HSE06": 1.03, "PBEsol": 0.92}, "initial-state_part_in_r²SCAN_eV": 0.49, "final-state_part_in_r²SCAN_eV": 0.55}], "in_r²SCAN": {"bader_charge_without_and_with_the_hole_e": [-1.68, -1.48], "correction_for_the_hole's_images_already_included_eV": 2.28}}], "agreement_of_the_functionals": {"shifts_whose_sign_they_agree_on": 4, "shifts_whose_sign_they_disagree_on": 0, "their_mean_span": "0.05 eV, or 3% of the shifts' mean size"}, "clean_face's_top_atoms'_binding_energies_in_r²SCAN_eV": ["N bonded to 2 H and Si, 0.0 Å deep: 402.44", "N bonded to H and 2 Si, 2.2 Å deep: 401.51", "N bonded to 3 Si, 2.4 Å deep: 401.51"], "structure": {"about": "In Å, with z along the outward normal. The atoms with lines are numbered, and the rest of the species and the slab's nearest atoms follow.", "cell_ang": [[11.558, 0.0, 0.0], [-1.572, 11.451, 0.0], [0.0, 0.0, 21.0]], "atoms": ["Zn1 0.00 0.00 0.00", "C2 1.78 -0.83 0.27", "C3 2.90 0.18 0.53", "N4 -1.42 -1.47 -0.69", "C -0.11 2.94 0.53", "C -0.98 1.71 0.27", "H -0.70 3.85 0.73", "H 0.55 2.80 1.38", "H 0.53 3.16 -0.33", "H -1.65 1.91 -0.57", "H -1.64 1.55 1.14", "H 2.72 0.76 1.44", "H 3.89 -0.27 0.63", "H 2.97 0.92 -0.28", "H 2.05 -1.46 -0.58", "H 1.72 -1.52 1.13", "H -2.35 -1.27 -0.32", "H -1.05 -2.37 -0.36", "Si -1.48 -1.49 -2.45", "H -3.18 0.69 -0.18", "H 2.12 -0.06 -2.06", "H 1.05 -3.27 -0.11", "H -0.09 1.85 -2.06", "H -6.78 2.28 -0.29", "H -11.20 5.55 -0.34", "H -2.07 3.61 -2.16", "H -8.93 4.30 -0.30", "H 4.30 -1.95 -2.05", "N 0.14 -1.86 -2.92", "N 0.39 -3.66 -0.77", "N -2.06 0.07 -2.92", "N -3.77 0.08 -0.74", "N -0.26 2.18 -3.00", "N -10.33 5.86 -0.74", "N -2.56 -2.68 -3.11", "N -5.89 2.05 -0.73", "N 1.92 0.27 -3.00", "Si 0.67 -3.44 -2.46", "N -8.06 3.98 -0.72", "H -4.72 0.18 -0.40"]}, "run_times": ["the ground state of a slab in VASP, in PBEsol and then r²SCAN and then HSE06, with its answer to a field (135 atoms): 598 s on 16 vCPUs (Intel Xeon).", "a core hole of a slab in VASP, in PBEsol and then r²SCAN and then HSE06, 4 runs (135 atoms): 388 to 630 s each on 16 vCPUs (AMD EPYC, Intel Xeon)."]}